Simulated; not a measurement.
{"formula": "Fe3Rh4Zn", "space_group": "R-3m", "property": "surface energy and work function", "of": {"face": "(1 0 -1 1)", "terminations": ["Rh, with Fe at 0.45 Å, Rh at 0.90 Å, Fe at 1.35 Å, Rh at 1.79 Å and Fe at 2.24 Å beneath it as cut", "Zn, with Rh at 0.46 Å beneath it as cut"]}, "method": {"name": "r²SCAN on a slab", "program": "dft", "known_error": "In our r²SCAN tests on four faces of Fe and Ni, work functions were 0.25 to 1.0 eV too low, and Fe's mean surface energy matched measurement; other magnets' are untested."}, "notes": ["The slab was started in the crystal's magnetic order, and no other was tried at the face.", "The surface stress is rough: in our test on one face of a metal, it went from 0.8 to 1.9 N/m with the mesh and the thickness.", "The moments are sizes, for each element's outermost atoms, however deep those lie. Each is within a sphere whose radius is about 0.4 of its atom's shortest bond, so a change in that bond at the face changes the value by that alone.", "The cut breaks 26.9 Fe–Rh (2.56 to 2.62 Å), 16.8 Rh–Rh (2.94 to 3.04 Å), 13.5 Rh–Zn (2.60 to 2.64 Å), 10.1 Fe–Zn (2.97 Å) and 6.7 Fe–Fe (3.01 Å) bonds per nm², for the two new faces together.", "The slab's two sides differ, so its energy and stress are their means, and any pair of numbers is in the order of the terminations.", "The slab is bare and stoichiometric. A learned potential (PET-OMat) chose its cut and starting positions, from which r²SCAN relaxed it, with its middle held. A reconstruction may have been missed, and no other thickness was tried.", "The remaining notes are on the crystal's structure and ground state.", "r²SCAN can give a metal moments that are too large, or that the real one lacks, and can choose the wrong order."], "caution": "The crystal's structure or ground state is in some doubt; see the notes after the results.", "structure": {"cell": {"a": 4.229, "c": 20.74}, "sites": [["Fe", "3a", 0, 0, 0], ["Fe", "6c", 0, 0, 0.2481], ["Rh", "6c", 0, 0, 0.123], ["Rh", "6c", 0, 0, 0.3729], ["Zn", "3b", 0, 0, 0.5]], "relaxed_in": "r²SCAN", "starting_structure": "a guess, made by putting other elements into another crystal's structure, and relaxing or resizing it with learned potentials", "slab": {"atoms": 24, "thickness_A": 10.8, "surface_cell": {"a": 4.23, "b": 7.33, "gamma": 106.8}}}, "values": {"mean_surface_energy_J_per_m2": 2.42, "work_function_eV": [4.15, 4.26], "mean_tensile_surface_stress_averaged_over_directions_N_per_m": 2.2, "outer_atoms_move_out_from_slab_middle_A": [{"Rh": -0.16}, {"Zn": -0.11}], "moment_within_spheres_of_topmost_atoms_μB": [{"Rh": 1.07, "Fe": 3.48}, {"Rh": 0.96, "Fe": 3.44}], "their_moment_within_spheres_in_the_crystal_μB": [{"Rh": 1.0, "Fe": 3.45}, {"Rh": 1.0, "Fe": 3.45}]}, "ground_state": {"method": "r²SCAN", "program": "dft", "energy_above_hull_meV_per_atom": 0, "magnetic_order": "ferromagnetic"}, "notes_on_the_results": {"notes": ["Another cut of this face gives 2.42 J/m².", "The remaining notes are on the crystal's structure and ground state.", "The ground state leaves out spin–orbit coupling, which is strong on Rh, and can change or remove the moments, and with them the order and any gap."]}, "run_times": {"this_property": ["The learned potential PET-OMat, first guess at the structure, which DFT may not use (8 atoms): 12 s on 4 vCPUs (AMD EPYC).", "The learned potential PET-OMat, screening and relaxations of candidate slabs, 3 runs (at most 96 atoms): from 30 s (1 face) to 2.3 min (15 faces) on 16 vCPUs, summing to 3.4 min.", "r²SCAN relaxation in a fixed cell, 5 runs (spin-polarised, cell with vacuum): from 26 s (16 atoms, 81 k-points, 5 steps) to 3.2 min (48 atoms, 25 k-points, 4 steps) on 16 vCPUs, summing to 7.9 min.", "r²SCAN single point, 10 runs (spin-polarised): from 66 s (8 atoms, 1,872 k-points) to 3.6 min (48 atoms, 56 k-points, cell with vacuum) on 16 vCPUs, summing to 19 min.", "Together these used 8.0 vCPU-hours.", "These runs were for 5 cuts of its faces together."]}}